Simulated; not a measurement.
{"formula": "TiSe2", "space_group": "P6_3mc", "property": "electric field gradients and quadrupole couplings", "method": {"name": "r²SCAN+rVV10", "program": "dft", "known_error": "In our tests on 74 crystals, 83 quadrupole couplings of various elements lay typically 10% from the measured ones, and within 25% four times in five, though small ones can be far off."}, "notes": ["The gradients are for atoms at rest. Vzz is the tensor's principal value of largest size. A coupling is the size of eQVzz/h, for the isotope's tabulated quadrupole moment Q (Stone, IAEA, INDC(NDS)-0833, 2021). A site's number counts its element's sites in the structure's order."], "caution": "Some of these results are doubtful; see the notes after them.", "values": {"sites": {"Ti": {"Vzz_1e21_V_per_m2": -2.26, "asymmetry": 0.0, "Vzz_axis": "along c", "isotope": "49Ti", "quadrupole_coupling_size_MHz": 13.5, "highest_NQR_line_MHz": 2.9}, "Se1": {"Vzz_1e21_V_per_m2": -4.02, "asymmetry": 0.0}, "Se2": {"Vzz_1e21_V_per_m2": -3.97, "asymmetry": 0.0}}}, "structure": {"cell": {"a": 3.542, "c": 12.391}, "sites": [["Ti", "2b", "1/3", "2/3", 0], ["Se", "2a", 0, 0, 0.1232], ["Se", "2b", "1/3", "2/3", 0.3775]], "relaxed_in": "r²SCAN+rVV10", "starting_structure": "a calculated one from the Open Quantum Materials Database"}, "ground_state": {"method": "r²SCAN+rVV10", "program": "dft", "energy_above_hull_meV_per_atom": 6, "magnetic_order": "none"}, "notes_on_the_results": {"notes": ["At Se1 and Se2, a coarser mesh of k-points may change the gradient by up to a quarter, or by 0.04 × 10²¹ V/m² where it is small.", "The remaining notes are on the crystal's structure and ground state.", "The crystal lies 6 meV per atom above another structure of this formula, in space group P-3m1."]}, "run_times": {"this_property": ["r²SCAN+rVV10 single point with electric field gradients (6 atoms, 3,703 k-points): 14 s on 16 vCPUs (Intel Xeon).", "r²SCAN+rVV10 single point with electric field gradients (6 atoms, 1,944 k-points): 45 s on 4 vCPUs (Intel Xeon).", "Together these used 6.7 vCPU-minutes."]}}